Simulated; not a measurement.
{"film": "amorphous In–Ga–Zn oxide (In:Ga:Zn = 5:1:6)", "defect": "one H in an oxygen vacancy", "series": "Single H atoms in oxygen vacancies in amorphous In–Ga–Zn oxide (In:Ga:Zn = 5:1:6), from site to site", "method": "Plane-wave PAW DFT in our DFT code, at the one k-point (¼, ¼, ¼) and at the film's own fixed lattice. r²SCAN found the structures, with the middle of a smooth cutoff at 330 eV in the searches and then at 540 eV. HSE06, DD-PBE0 and HISS are single points at those structures, at 510 eV. DD-PBE0 has 1/ε∞ = 0.256 of exact exchange, by the film's calculated ε∞, and HISS is a double range-separated hybrid. An even number of electrons was relaxed without spin, and then tested for a lower magnetic state in r²SCAN, but in the hybrids only at saddles with a narrow gap. \"HSE06, relaxed\" is no single point, but has each structure converged again in HSE06. At each charge DFT relaxed starting structures about the site, and for a full shell that stayed there a learned potential proposed more. The lowest form at the site was taken, which needn't be the lowest in the cell. Where hops were searched, it then settled, step by step, into any lower minimum that it reaches with its electrons kept, either over less than 0.2 eV or, if that minimum is no hop away, by a way no higher than its lowest hop. Values are for the settled form unless they say otherwise. Only forms with the H on metal were searched, and a hydroxyl beside trapped electrons may lie lower. Further electrons count as the defect's if a metal within 4.2 Å of the H has a good share of them, so their trap may be a new bond beside it. Some starts at −1 moved metals or an O by 1 to 3 Å to make room for one, and how fast such a form arises is unknown. The learned potential followed up only the first round of those starts, and only where that gave a new or lower form. A formation energy has the Fermi level at the conduction edge, counts O from ½O₂ and H from ½H₂ at rest, and has Kumagai and Oba's correction for a charge's images. A level (q/q′) is the Fermi level at which those charges tie. Levels are counted from the same method's conduction edge in the perfect cell, with its atoms at rest, so a negative one is in the gap and a positive one in the band. That edge is at Γ, from a 2×2×2 mesh. Electrons that spread over more than a quarter of the atoms are the band's, and give no value. Atoms' shares and charges, lengths and harmonic wavenumbers are r²SCAN's. A free energy adds the ideal gas and three modes for each atom that comes or goes, and no other change in the film's vibrations or edges. To see whether the glass itself had relaxed, each full shell's form was undone, with any missing O put back in the best of up to 25 holes. A form one hop away wasn't, and may include such a gain. It's the end of one of the lowest few hops, and others may end lower. In, Ga and Zn count as bonded to O within 2.65, 2.35 and 2.5 Å, and to H within 2.45, 2.2 and 2.25. A bond to O is broken or made if it passes that by 0.15 Å on both sides. Coordinates are in Å from the O, the vacant site, the H or the middle of two H.", "film's_making": "The film is modelled by 7 cubic, periodic and stoichiometric cells of 162 atoms, with no surface and no hydrogen of their own. A learned potential cooled each from a melt, at 10 K/ps from 1,900 to 700 K, at no pressure. 1 more of this film's cells was dropped for beginning to crystallise. r²SCAN relaxed the cells to zero pressure, though a cube keeps a shear stress of about 1 GPa, and aged them: it put a vacancy (neutral, and +2) or a proton at each O, or a hydride beside each metal atom, relaxed, undid that and relaxed again, and kept any form that was over 0.04 eV lower with no O–O or metal–metal bond. A wider search can still find lower ones. A sputtered or ALD film isn't made so, and its structure may differ.", "known_errors": "At 34 sites r²SCAN's search was repeated with twice the effort and another seed. Of their 60 forms, 49 kept their energy within 0.05 eV. Seven came out lower, by up to 0.4 eV (about 30% of r²SCAN's gap), and four higher, by up to 0.75. Forms in five compositions were relaxed again in cells eight times as large, in r²SCAN at the lower cutoff and with no new search. Some bare vacancies then gave their electrons to the band, and fell by 0.4 to 1.5 eV (30% of r²SCAN's gap or more), so the small cell can hold forms that a film wouldn't. They were all three neutral ones whose filled level lay within 0.3 eV of the conduction edge, three of 13 from there to 0.7, and seven of nine at +1 within 0.6, but none of 13 deeper forms. With electrons kept at the defect, 39 levels moved by 0.05 eV (root mean square; 4% of that gap), and 81 formation energies by 0.06, but 20 others, in which more than five atoms move over 0.5 Å, by 0.18 (15%). At the same structures, 16 r²SCAN levels differed in VASP by 0.04 eV, and 40 formation energies by 0.07 (root mean squares; 3 and 5% of the gap). From each method's conduction edge, 29 levels lay on average 0.57 eV higher in r²SCAN than in the RPA with G₀W₀'s edge, and 0.40 higher in HSE06 (19 and 14% of G₀W₀'s gap). DD-PBE0's and HISS's differed from the RPA's by 2 and 5% of it (root mean squares), though their gaps are 17% wider. Those tests were made before starts that rearrange the film were added at −1. With about twice the starts, that form's energy then stayed within 0.05 eV at 11 of 16 sites, fell at two, by up to 0.7 eV (about half of r²SCAN's gap), and rose at three, by up to 0.5. In cells eight times as large, 20 forms with two electrons trapped beside one H were relaxed again too. Five of the nine whose filled level lay over r²SCAN's conduction edge or within 0.3 eV of it gave them to the band, but none of 11 deeper ones. With their electrons kept, their levels moved by 0.05 eV (root mean square; 3% of r²SCAN's gap). ", "lab_check": "We found no measured thermodynamic level or formation energy of this defect in an amorphous film, so those and their trends with composition are unchecked. In crystalline ZnO, r²SCAN makes H on an O site a shallow donor, as is observed. Five of hydrogen's harmonic wavenumbers in crystalline ZnO and In₂O₃ were 5.3% from measured ones in r²SCAN (root mean square, with the stretches' anharmonicity taken out), which just misses our bar of 5%. This defect's two were 8% low and 5% high. HSE06's gap of amorphous InGaZnO₄ is 21% under measured ones, and DD-PBE0's and HISS's are 8 to 9% over.", "cell": {"atoms": "In30 Ga6 Zn36 O90", "side_Å": 12.75, "film's_density_g/cm³": 6.14}, "site": "cell 4, site 81 (In2Zn2), an O that was chosen at random, apart from its cell's others", "that_O_in_the_perfect_film": {"its_metals_(and_how_many_O_each_has)": "Zn at 2.02 Å (4 O), In at 2.14 Å (5 O), Zn at 2.24 Å (5 O), In at 2.36 Å (6 O)", "Bader_charge_e": -1.3, "electron's_potential_energy_over_the_mean_at_O_eV": 0.28, "atoms_within_3.5_Å_xyz": "O 0.00 0.00 0.00; Zn -1.53 -0.22 1.30; In 1.06 -1.56 1.03; Zn 1.55 1.52 0.57; In 0.47 0.43 -2.28; Zn -1.28 2.32 -0.01; O 1.71 0.11 2.16; O -1.25 1.60 -1.89; O 1.86 1.80 -1.40; O -0.63 -2.76 1.33; O 1.09 -1.61 -2.56; O 0.37 3.14 0.72; O -2.46 1.64 1.38; O 2.65 -1.92 -0.27; O -1.04 -0.62 3.17; O -3.23 -1.10 0.75"}, "cell's_gap_eV": {"r²SCAN": 1.13, "HSE06": 2.22, "DD-PBE0": 2.97, "HISS": 3.11, "HSE06, relaxed": 2.28}, "calculated_static_permittivity_in_the_correction": 13.6, "charges": [{"charge": "+1", "starting_structures": "26", "hydrogen_is": "H on metal", "hydrogen": [{"nearest_O_Å": 2.524, "its_metals": "Zn at 1.69 Å (3 O), In at 1.95 Å (4 O)", "Bader_charge_e": -0.43}], "from_the_chosen_site_Å": 0.59, "film's_change": {"furthest_move": "O by 0.59 Å", "move_over_0.5_Å": "1 O and 1 Zn", "bonds_broken": "1 Zn–O", "bonds_made": "1 Zn–O"}, "atoms_within_3.5_Å_xyz": "H 0.00 0.00 0.00; Zn -1.31 0.05 1.06; In 1.30 -1.24 0.78; O -0.81 1.52 -1.84; O 1.99 0.55 1.71; O -0.36 -2.49 1.03; Zn -0.93 2.64 -0.28; O -0.71 -0.32 2.88; Zn 2.12 2.11 0.28; O -2.14 1.94 1.09; O -2.97 -0.79 0.42; In 0.86 0.97 -2.92; O 2.87 -1.52 -0.58; Zn 0.76 0.95 3.19; O 1.39 -1.17 -2.90", "H's_wavenumbers_cm⁻¹": [1280, 1138, 614], "formation_energy_eV": {"r²SCAN": 2.45, "HSE06": 2.47, "DD-PBE0": 2.81, "HISS": 3.06, "HSE06, relaxed": 2.5}, "of_which_the_images'_correction_in_r²SCAN_eV": 0.1, "to_add_for_a_free_energy_eV": {"for its O, against 0.2 bar of O₂": {"100 °C": -0.37}, "for its H, against 0.05 bar of H₂": {"100 °C": 0.3}, "note": "Those two gases can't be in equilibrium together. In H₂, water sets a far lower potential for O, which wasn't calculated."}}, {"charge": "0", "starting_structures": "10, of which 9 gave electrons to the conduction band", "hydrogen_is": "H on metal", "hydrogen": [{"nearest_O_Å": 2.693, "its_metals": "Zn at 1.72 Å (3 O), In at 1.88 Å (3 O)", "Bader_charge_e": -0.43}], "trapped_electrons": {"of_the_highest_filled_level": "In with 4 O has 24% (and gains 0.50 e), Zn with 4 O has 10% (and gains 0.15 e)", "closest_of_those_metals": "In–Zn at 2.93 Å, against 3.52 in the perfect film"}, "from_the_chosen_site_Å": 0.59, "film's_change": {"furthest_move": "O by 2.50 Å", "move_over_0.5_Å": "4 O, 6 Zn and 3 In", "bonds_broken": "4 In–O and 5 Zn–O", "bonds_made": "4 In–O, 1 Ga–O and 5 Zn–O"}, "trapped_electrons'_Kohn–Sham_level_eV": {"r²SCAN": -0.08, "HSE06": -0.63, "DD-PBE0": -1.33, "HISS": -1.18, "HSE06, relaxed": -0.65}, "formation_energy_eV": {"r²SCAN": 4.75, "HSE06": 4.67, "DD-PBE0": 4.69, "HISS": 5.07, "HSE06, relaxed": 4.67}}, {"charge": "−1", "starting_structures": "127, of which 88 gave electrons to the conduction band, 1 went to another place or bonding and 2 trapped their charge elsewhere in the film", "hydrogen_is": "H on metal", "hydrogen": [{"nearest_O_Å": 2.55, "its_metals": "In at 1.95 Å (5 O), In at 2.05 Å (5 O)", "Bader_charge_e": -0.51}], "trapped_electrons": {"of_the_highest_filled_level": "In with 3 O has 22% (and gains 0.78 e), Zn with 3 O has 11% (and gains 0.27 e)", "closest_of_those_metals": "In–Zn at 2.60 Å, against 2.93 in the perfect film"}, "from_the_chosen_site_Å": 2.52, "film's_change": {"furthest_move": "In by 0.75 Å", "move_over_0.5_Å": "1 In and 1 O", "bonds_broken": "1 In–O", "bonds_made": "1 In–O"}, "atoms_within_3.5_Å_xyz": "H 0.00 0.00 0.00; In 0.73 -1.24 -1.32; In -1.17 1.45 -0.85; In -1.82 -1.47 0.92; O -0.44 -2.51 -0.13; O -2.47 -0.18 -0.68; O 0.58 0.90 -2.34; O 0.38 2.71 -0.16; O 2.66 -0.25 -0.96; O -1.78 0.08 2.38; In 2.11 1.86 -1.01; In 2.16 0.10 2.21; Zn -0.15 0.97 3.02", "H's_wavenumbers_cm⁻¹": [1106, 953, 850], "trapped_electrons'_Kohn–Sham_level_eV": {"r²SCAN": -0.01, "HSE06": -0.56, "DD-PBE0": -1.25, "HISS": -1.02, "HSE06, relaxed": -0.61}, "formation_energy_eV": {"r²SCAN": 4.69, "HSE06": 4.36, "DD-PBE0": 4.05, "HISS": 4.42, "HSE06, relaxed": 4.33}, "of_which_the_images'_correction_in_r²SCAN_eV": 0.08, "to_add_for_a_free_energy_eV": {"for its O, against 0.2 bar of O₂": {"100 °C": -0.37}, "for its H, against 0.05 bar of H₂": {"100 °C": 0.3}, "note": "Those two gases can't be in equilibrium together. In H₂, water sets a far lower potential for O, which wasn't calculated."}}], "level_(+1/−1)_from_the_conduction_edge_eV": {"r²SCAN": 1.12, "HSE06": 0.94, "DD-PBE0": 0.62, "HISS": 0.68, "HSE06, relaxed": 0.91}, "stable_charge_at_the_conduction_edge,_before_any_hop": {"r²SCAN": "+1", "HSE06": "+1", "DD-PBE0": "+1", "HISS": "+1", "HSE06, relaxed": "+1"}, "those_methods_agree_on_it": true, "formation_energy_of_this_site's_vacancy_with_no_H,_before_any_settling_elsewhere,_by_charge_eV": {"+2": {"r²SCAN": 2.32, "HSE06": 2.54, "DD-PBE0": 3.21, "HISS": 3.58, "HSE06, relaxed": 2.58}, "0": {"r²SCAN": 3.06, "HSE06": 2.82, "DD-PBE0": 2.85, "HISS": 3.18, "HSE06, relaxed": 2.82}}, "energy_of_filling_it_from_H₂,_for_each_H,_with_electrons_at_the_conduction_edge_eV": {"from charge 0 to +1": {"r²SCAN": -0.61, "HSE06": -0.35, "DD-PBE0": -0.04, "HISS": -0.12, "HSE06, relaxed": -0.33}, "from charge +2 to +1": {"r²SCAN": 0.13, "HSE06": -0.07, "DD-PBE0": -0.4, "HISS": -0.52, "HSE06, relaxed": -0.08}}, "notes": ["At charge 0, in r²SCAN, the highest filled level lies over the conduction edge or within 0.6 eV of it, so in a larger cell the band may take its electrons.", "At charge −1, in r²SCAN, the highest filled level lies over the conduction edge or within 0.3 eV of it, so in a larger cell the band may take its electrons."], "note_on_the_runs": "A run of rough relaxations has up to four, with the time of all and the steps of the longest.", "run_times": ["rough r²SCAN relaxations of a search, in our DFT code, 14 runs (162 atoms): 54 to 360 s each on 8 vCPUs (AMD EPYC).", "relaxations with a learned potential, and not DFT, 2 runs (162 atoms): 6 to 7 s each on one shared H100.", "rough r²SCAN relaxations of a search, in our DFT code, 42 runs (162 atoms): 92 to 2,170 s each on 4 vCPUs (AMD EPYC, AMD EPYC 9755, Intel Xeon).", "r²SCAN relaxation and single point, in our DFT code, 4 runs (162 atoms): 171 to 781 s each on 8 vCPUs (AMD EPYC, AMD EPYC 9755).", "single points in HSE06, DD-PBE0, HISS, with the search for lower states, in our DFT code, 3 runs (162 atoms): 41 to 142 s each on one H100.", "HSE06 relaxation and single point, in our DFT code, 3 runs (162 atoms): 23 to 56 s each on one H100.", "single points in HSE06, DD-PBE0, HISS, with the search for lower states, in our DFT code, 2 runs (162 atoms): 37 to 39 s each on one H200.", "HSE06 relaxation and single point, in our DFT code, 2 runs (162 atoms): 19 to 20 s each on one H200.", "r²SCAN force constants by finite differences, in our DFT code, 3 runs (162 atoms): 146 to 257 s each on 8 vCPUs (AMD EPYC, AMD EPYC 9755).", "the molecule O₂ in each method, in our DFT code (2 atoms): 66 s on one H200.", "the molecule H₂ in each method, in our DFT code (2 atoms): 73 s on one H200.", "rough r²SCAN relaxations of a search, in our DFT code (162 atoms): 12 s on one H200.", "r²SCAN relaxation and single point, in our DFT code (162 atoms): 12 s on one H200.", "single points in r²SCAN, HSE06, DD-PBE0, HISS, with the search for lower states, in our DFT code (162 atoms): 144 s on one H200.", "single points in HSE06, with the search for lower states, in our DFT code (162 atoms): 42 s on one H200."]}